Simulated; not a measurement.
{"formula": "Na6MnCl8", "space_group": "Fm-3m", "property": "phonon spectrum", "method": {"name": "harmonic phonons by finite displacements in r²SCAN+U", "program": "The DFT code for the forces and phonopy 4.13 for the interpolation, with our own scripts for the force constants and sums", "known_error": "In our tests of r²SCAN on magnetic insulators, mostly with a U, the highest optical frequency at Γ, without any longitudinal shift, was typically 1% from the measured one and at worst 35% (17 crystals), and the entropy, which lacks the spins' part, up to 22% too low (4)."}, "notes": ["The force constants are from frozen waves at 4 distinct wavevectors, on a superlattice that is at least 15 Å across.", "Its magnetic state has less symmetry than its space group, as has any distortion that comes with it, which can split modes, and where it makes two kinds of one named point, the softer is listed.", "The LO–TO splitting is from Born charges and ε∞ found by perturbation theory with PBEsol+U, on the crystal as relaxed in PBEsol+U, with a U of 3.9 eV on Mn, so the longitudinal modes and the highest frequency are less sure than the rest.", "The optical frequencies at Γ are without the shift of the longitudinal modes.", "The sums over the modes are given whether or not the crystal survives to each temperature, and leave out anharmonicity, thermal expansion and the spins' part.", "An instability between the calculated wavevectors could be missed, as could a weak one to a uniform strain.", "The Debye temperature is that of a Debye spectrum with the same mean frequency, and can lie far from the usual one, which rests on the sound waves.", "The dispersion's lines are in the reciprocal axes of the conventional cell, and run from Γ up to the wave that doubles the primitive cell. A point with * is interpolated, which is least sure for the lowest branches, and can make a real mode imaginary. At ζ = 0 the longitudinal modes have their shift for that direction. The moments make some equivalent directions unlike. Each line is only one of those, and its indices don't say which.", "The remaining notes are on the crystal's structure and ground state.", "In our tests on five chlorides and bromides, the gap in r²SCAN with a U was up to 1.5 eV too narrow.", "r²SCAN+U can choose the wrong magnetic order, or give one to a crystal that really has none."], "caution": "The crystal's structure or ground state is in some doubt; see the notes after the results.", "values": {"has_imaginary_modes": false, "highest_frequency_cm-1": 263, "optical_frequencies_at_gamma_cm-1": [83, 83, 83, 88, 88, 88, 123, 123, 123, 131, 131, 131, 132, 132, 132, 133, 133, 138, 138, 138, 146, 146, 173, 173, 173, 183, 183, 183, 187, 187, 187, 188, 188, 188, 198, 198, 198, 213, 225, 227, 227, 227], "highest_longitudinal_frequency_at_gamma_cm-1": 263, "frequencies_at_zone_boundary_cm-1": {"X": [55, 55, 60, 60, 85, 98, 98, 99, 106, 106, 123, 124, 125, 125, 132, 132, 132, 136, 141, 146, 149, 152, 152, 158, 165, 169, 171, 171, 177, 177, 188, 188, 189, 189, 191, 191, 192, 203, 203, 203, 211, 217, 217, 218, 227], "L": [55, 55, 82, 82, 82, 83, 93, 93, 110, 114, 114, 114, 121, 121, 123, 136, 138, 138, 143, 143, 148, 148, 153, 158, 168, 168, 170, 170, 176, 176, 177, 177, 181, 188, 188, 188, 195, 200, 200, 203, 211, 211, 212, 246, 258]}, "dispersion_cm-1": {"(ζ, 0, 0)": {"ζ = 0": [0, 0, 0, 83, 83, 83, 88, 88, 88, 123, 123, 123, 131, 131, 131, 132, 132, 132, 133, 133, 138, 138, 138, 146, 146, 173, 173, 178, 183, 183, 187, 187, 187, 188, 188, 188, 198, 198, 198, 213, 224, 225, 227, 227, 263], "ζ = 1/2*": [34, 34, 62, 74, 74, 94, 94, 105, 106, 111, 111, 112, 123, 128, 128, 130, 133, 133, 133, 139, 147, 156, 156, 162, 162, 163, 167, 178, 180, 181, 182, 182, 184, 184, 186, 194, 194, 197, 197, 205, 222, 225, 225, 225, 250], "ζ = 1": [55, 55, 60, 60, 85, 98, 98, 99, 106, 106, 123, 124, 125, 125, 132, 132, 132, 136, 141, 146, 149, 152, 152, 158, 165, 169, 171, 171, 177, 177, 188, 188, 189, 189, 191, 191, 192, 203, 203, 203, 211, 217, 217, 218, 227]}, "(ζ, ζ, 0)": {"ζ = 0": [0, 0, 0, 83, 83, 83, 88, 88, 88, 123, 123, 123, 131, 131, 131, 132, 132, 132, 133, 133, 138, 138, 138, 146, 146, 173, 173, 178, 183, 183, 187, 187, 187, 188, 188, 188, 198, 198, 198, 213, 224, 225, 227, 227, 263], "ζ = 1/2*": [49, 55, 73, 75, 83, 85, 100, 100, 102, 108, 112, 117, 120, 122, 125, 130, 141, 142, 145, 147, 150, 150, 151, 160, 162, 163, 167, 170, 175, 179, 182, 183, 186, 187, 188, 188, 194, 196, 198, 207, 207, 210, 232, 232, 252], "ζ = 1": [55, 55, 60, 60, 85, 98, 98, 99, 106, 106, 123, 124, 125, 125, 132, 132, 132, 136, 141, 146, 149, 152, 152, 158, 165, 169, 171, 171, 177, 177, 188, 188, 189, 189, 191, 191, 192, 203, 203, 203, 211, 217, 217, 218, 227]}, "(ζ, ζ, ζ)": {"ζ = 0": [0, 0, 0, 83, 83, 83, 88, 88, 88, 123, 123, 123, 131, 131, 131, 132, 132, 132, 133, 133, 138, 138, 138, 146, 146, 173, 173, 178, 183, 183, 187, 187, 187, 188, 188, 188, 198, 198, 198, 213, 224, 225, 227, 227, 263], "ζ = 1/4*": [34, 34, 52, 83, 87, 87, 91, 91, 97, 115, 116, 116, 120, 120, 132, 134, 134, 137, 139, 139, 147, 147, 149, 157, 157, 162, 170, 170, 179, 179, 182, 182, 185, 188, 193, 193, 194, 195, 195, 208, 219, 221, 221, 236, 261], "ζ = 1/2": [55, 55, 82, 82, 82, 83, 93, 93, 110, 114, 114, 114, 121, 121, 123, 136, 138, 138, 143, 143, 148, 148, 153, 158, 168, 168, 170, 170, 176, 176, 177, 177, 181, 188, 188, 188, 195, 200, 200, 203, 211, 211, 212, 246, 258]}}, "density_of_states": {"bin_width_cm-1": 20, "percent_of_modes": [0, 1, 3, 5, 7, 11, 13, 13, 14, 20, 7, 5, 2, 0]}, "mean_frequency_cm-1": 151, "mean_frequency_by_element_cm-1": {"Na": 156, "Mn": 147, "Cl": 148}, "debye_temperature_of_the_mean_frequency_K": 290, "widest_gap_cm-1": 0, "zero_point_energy_meV_per_atom": 28.1, "vibrational_free_energy_meV_per_atom": {"50 K": 28, "100 K": 24, "200 K": 4, "298 K": -28, "600 K": -167, "1000 K": -411}, "vibrational_entropy_J_per_K_mol_atoms": {"50 K": 3.3, "100 K": 11.9, "200 K": 25.8, "298 K": 35.1, "600 K": 52.1, "1000 K": 64.7}, "isochoric_heat_capacity_J_per_K_mol_atoms": {"50 K": 7.5, "100 K": 16.9, "200 K": 22.5, "298 K": 23.8, "600 K": 24.6, "1000 K": 24.8}, "isochoric_specific_heat_at_298_K_J_per_g_K": 0.748, "mean_on_site_force_constant_N_per_m": {"Na": 36, "Mn": 85, "Cl": 50}, "rms_displacement_along_one_axis_at_298_K_Å": {"Na": 0.146, "Mn": 0.125, "Cl": 0.13}, "rms_displacement_along_one_axis_at_0_K_Å": {"Na": 0.073, "Mn": 0.053, "Cl": 0.061}}, "measured": ["Measured: highest zone-centre phonon 208 cm⁻¹ (powder, Raman)."], "structure": {"cell": {"a": 11.17}, "sites": [["Na", "24d", 0, 0.25, 0.25], ["Mn", "4a", 0, 0, 0], ["Cl", "8c", 0.25, 0.25, 0.25], ["Cl", "24e", 0.2299, 0, 0]], "relaxed_in": "r²SCAN+U (U = 1.7 eV on Mn)", "starting_structure": "a measured one from the Crystallography Open Database"}, "ground_state": {"method": "r²SCAN+U", "program": "dft", "energy_above_hull_meV_per_atom": 0, "magnetic_order": "antiferromagnetic", "kind_of_order_is_decided_in_this_method": false}, "notes_on_the_results": {"notes": ["The zone's boundary is listed only where a wave doubles the cell. The softest mode there has 55% of its kinetic energy on Cl and 45% on Na, and moves the atoms mostly across the wavevector. Na moves furthest.", "The spectrum has no gap wider than 6 cm⁻¹.", "The forces are those of its calculated antiferromagnetic order at 0 K.", "The remaining notes are on the crystal's structure and ground state.", "The magnetic order is undecided, since the lowest states are too close to rank with confidence. The spins lie 7.9 Å or more apart and hardly couple, so they would be paramagnetic at all but the lowest temperatures.", "The gap depends on the order: in r²SCAN+U and on the same k-points, another state, with a net moment of 5.0 μB per formula unit, has a gap that is 0.13 eV narrower."]}, "run_times": {"this_property": ["r²SCAN+U single point (30 atoms, 16 k-points, spin-polarised): 32 s on 4 vCPUs (AMD EPYC).", "r²SCAN+U single point, 41 runs (spin-polarised): from 9 s (30 atoms, 16 k-points) to 35 s (60 atoms, 2×2×2 k-mesh) on 16 vCPUs (AMD EPYC), summing to 15 min.", "PBEsol+U single point (30 atoms, 18 k-points, spin-polarised): 18 s on 4 vCPUs (AMD EPYC).", "PBEsol+U single point (30 atoms, 64 k-points, spin-polarised): 15 s on 16 vCPUs (AMD EPYC).", "PBEsol+U relaxation (30 atoms, 18 k-points, spin-polarised, 4 steps): 12 s on 16 vCPUs (AMD EPYC).", "PBEsol+U single point with band energies, 2 runs (30 atoms, 64 k-points, spin-polarised): 18 s (bands at 6 k-points) and 19 s (bands at 26 k-points) on 16 vCPUs (AMD EPYC).", "PBEsol+U DFPT permittivity and Born charges with their ground state (30 atoms, 18 k-points, further k-points of its own for the field's response, spin-polarised): 50 s on 16 vCPUs (AMD EPYC).", "phonopy, phonon spectrum and thermal properties from given force constants (15 atoms): 8 s on 4 vCPUs (Intel Xeon).", "phonopy, phonon density of states from given force constants (15 atoms): 5 s on 4 vCPUs (Intel Xeon).", "phonopy, phonon dispersion from given force constants (15 atoms): 2 s on 4 vCPUs (Intel Xeon).", "Together these used 4.5 vCPU-hours."]}}